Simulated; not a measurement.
{"formula": "VSiO(PO4)2", "space_group": "P4/ncc", "property": "lattice thermal conductivity", "of": {"temperature_K": 600}, "method": {"name": "the phonons' Boltzmann equation with three-phonon, four-phonon and isotope scattering but none by spins, and wave-like tunnelling between branches, on forces from r²SCAN+U", "program": "The DFT code, phono3py 4.13 and FourPhonon 1.3, with our own scripts for the force constants", "known_error": "In our test of r²SCAN near 300 K on 7 crystals with such strongly damped phonons, it was typically a factor of 1.4 from the measured value, and mostly too low. None of those was a metal or a magnet, or held hydrogen."}, "notes": ["The conductivity is a mean over directions, for the perfect lattice as it is at 0 K, whether or not that survives to this temperature.", "The force constants were fitted to the forces in 28 randomly displaced supercells, with Born charges found by perturbation theory with PBEsol+U, on the crystal as relaxed in that, with a U of 2.4 eV on V.", "The forces are those of the antiferromagnetic state that was calculated, at 0 K. Heat that the spins carry is left out, and so is their scattering of phonons. That scattering would lower the lattice's part, above all where the spins are disordered. In our test at 300 K, MnF₂, MnO and MnTe, and NiO and Fe₂O₃ with a U, came out at 0.7 to 1.4 times their measured conductivities, but Cr₂O₃ at 3.4 times.", "The strongest bonds set the cubic forces' share, which says little of a loosely held atom.", "The carriers' medians are weighted by the heat that each mode carries, and that of the free path needn't be the product of the other two. These medians follow whichever modes still carry the heat, so more scattering can raise them.", "Branches are counted from the lowest at each wavevector.", "The phonons' mesh has 125 wavevectors, and a listed mode's share of the heat is that of all its equivalent wavevectors together. The modes nearest Γ also stand for the longer waves that the mesh misses, so their shares, and those of the lowest frequencies, depend on the mesh. The four-phonon rates are sampled at random, so the lifetime and share of a mode that is scattered mostly that way can be far off.", "Tunnelling between branches is in the conductivity, and is left out of the shares of the heat and of the medians.", "The grains' walls are taken to scatter every phonon. The values by axis within one grain have the bulk crystal's tunnelling.", "An element's sites are numbered in the order in which the structure lists them.", "The heat capacity and the diffusivity too are the vibrations' alone.", "Wavevectors q are in the reciprocal axes of the conventional cell.", "The remaining notes are on the crystal's structure and ground state.", "r²SCAN+U can choose the wrong magnetic order, or give one to a crystal that really has none.", "A U can give moments to a compound with one d electron that really has none, as it does the metal SrVO₃, and VO₂, whose ions really pair."], "caution": "Some of these results are doubtful; see the notes after them.", "structure": {"origin_choice": 2, "cell": {"a": 8.739, "c": 8.151}, "sites": [["V", "4c", 0.25, 0.25, 0.1445], ["Si", "4b", 0.75, 0.25, 0], ["P", "8f", 0.0706, 0.9294, 0.25], ["O", "4c", 0.25, 0.25, 0.4489], ["O", "16g", 0.0886, 0.0963, 0.6902], ["O", "16g", 0.1094, 0.6905, 0.6115]], "relaxed_in": "r²SCAN+U (U = 1 eV on V)", "starting_structure": "a measured one from the Crystallography Open Database"}, "values": {"conductivity_W_per_m_K": 2.4, "conductivity_by_axis_W_per_m_K": {"a": 2.5, "b": 2.5, "c": 2.1}, "isotopically_pure_conductivity_W_per_m_K": 2.4, "conductivity_in_100_nm_grains_W_per_m_K": 2.0, "conductivity_by_axis_within_one_100_nm_grain_W_per_m_K": {"a": 2.1, "b": 2.1, "c": 1.9}, "frequency_below_which_heat_is_carried_in_100_nm_grains_cm-1": {"50%": 66, "90%": 594}, "percent_of_heat_by_the_lowest_three_branches_in_100_nm_grains": 54, "lattice_thermal_diffusivity_mm2_per_s": 0.83, "isochoric_heat_capacity_MJ_per_m3_K": 2.91, "heat_carriers": {"median_free_path_nm": 18, "median_speed_km_per_s": 3.4, "median_lifetime_ps": 4.5, "percent_of_heat_capacity_that_carries_half_the_heat": 0.35}, "frequency_below_which_heat_is_carried_cm-1": {"50%": 56, "90%": 528}, "percent_of_heat_by_frequency_cm-1": {"0 to 200": 79, "200 to 400": 9, "400 to 600": 5, "600 to 800": 1, "800 to 1000": 2, "1000 to 1200": 3, "over 1200": 2}, "percent_of_heat_by_branch": {"1": 16, "2": 31, "3": 16, "4": 1, "5": 1, "6": 1, "7 to 156": 34}, "modes_that_carry_the_most_heat": [{"branch": 2, "at": "q = (1/5, 0, 0)", "equivalent_wavevectors": 4, "frequency_cm-1": 37, "speed_km_per_s": 4.4, "lifetime_ps": 17, "percent_of_heat": 7.5}, {"branch": 3, "at": "q = (1/5, 0, 0)", "equivalent_wavevectors": 4, "frequency_cm-1": 46, "speed_km_per_s": 5.6, "lifetime_ps": 11, "percent_of_heat": 7.5}, {"branch": 2, "at": "q = (1/5, 1/5, 0)", "equivalent_wavevectors": 4, "frequency_cm-1": 46, "speed_km_per_s": 4.1, "lifetime_ps": 19, "percent_of_heat": 6.4}, {"branch": 2, "at": "q = (1/5, 0, 1/5)", "equivalent_wavevectors": 8, "frequency_cm-1": 46, "speed_km_per_s": 4.0, "lifetime_ps": 8.9, "percent_of_heat": 5.9}, {"branch": 2, "at": "q = (1/5, 1/5, 1/5)", "equivalent_wavevectors": 8, "frequency_cm-1": 54, "speed_km_per_s": 3.8, "lifetime_ps": 11, "percent_of_heat": 5.6}, {"branch": 1, "at": "q = (1/5, 0, 0)", "equivalent_wavevectors": 4, "frequency_cm-1": 27, "speed_km_per_s": 3.5, "lifetime_ps": 14, "percent_of_heat": 3.9}, {"branch": 3, "at": "q = (1/5, 0, 1/5)", "equivalent_wavevectors": 8, "frequency_cm-1": 57, "speed_km_per_s": 4.5, "lifetime_ps": 3.7, "percent_of_heat": 3.1}, {"branch": 3, "at": "q = (1/5, 1/5, 0)", "equivalent_wavevectors": 4, "frequency_cm-1": 64, "speed_km_per_s": 4.2, "lifetime_ps": 7.6, "percent_of_heat": 2.6}], "heat_capacity_weighted_anharmonic_linewidth_percent_of_frequency": 4.1, "that_linewidth_without_four_phonon_scattering_percent": 2.4, "cubic_forces_at_classical_thermal_displacements_percent_of_harmonic": 18, "four_phonon_percent_of_heat_carrying_phonons_scattering": 22, "tunnelling_percent_of_conductivity": 31}, "ground_state": {"method": "r²SCAN+U", "program": "dft", "energy_above_hull_meV_per_atom": 6, "magnetic_order": "antiferromagnetic", "kind_of_order_is_decided_in_this_method": false}, "notes_on_the_results": {"notes": ["The conductivity would be 28% higher without four-phonon scattering, and unchanged in the relaxation-time approximation.", "Our own correction for the longest sound waves, which phono3py's mesh samples poorly, gives 13% of the conductivity.", "Tunnelling isn't calculated again for the mean values without four-phonon scattering, with one isotope of each element and in grains, but is held at 0.74 W/(m K).", "By the fitted force constants, the lowest optical mode at Γ is 64 cm⁻¹, with 79% of its kinetic energy on O (41% on O2 and 26% on O3), 10% on P and 10% on Si; and the lowest mode of the waves that double the cell, at X, is 64 cm⁻¹, moving the atoms mostly along c, with 54% of its kinetic energy on O (25% on O2 and 23% on O3), 21% on P and 15% on V.", "At 600 K its phonons are strongly damped. Heat then also shifts their frequencies, which is left out, and can change the value by a third or more.", "A separate calculation of its harmonic spectrum, by frozen waves, found no imaginary mode at its own wavevectors.", "The remaining notes are on the crystal's structure and ground state.", "The magnetic order is undecided, since the lowest states are too close to rank with confidence.", "The gap depends on the order: in r²SCAN+U and on the same k-points, another state, with a net moment of 1.0 μB per formula unit, has a gap that is 0.11 eV narrower."]}, "run_times": {"this_property": ["Drawing of randomly displaced supercells: 4 s on 4 vCPUs (AMD EPYC).", "r²SCAN+U single point, 32 runs (spin-polarised): from 34 s (156 atoms, 2 k-points) to 3.3 min (260 atoms, 4 k-points) on 16 vCPUs (AMD EPYC), summing to 36 min.", "PBEsol+U single point, 2 runs (52 atoms, 3×3×3 k-mesh, spin-polarised): 46 to 50 s each on 4 vCPUs (AMD EPYC).", "PBEsol+U single point (52 atoms, 54 k-points, spin-polarised): 32 s on 16 vCPUs (AMD EPYC).", "PBEsol+U search for the lowest filling of the orbitals (52 atoms, 4 k-points, spin-polarised, light settings): 22 s on 4 vCPUs (AMD EPYC).", "PBEsol+U relaxation (52 atoms, 3×3×3 k-mesh, spin-polarised, 7 steps): 45 s on 16 vCPUs (AMD EPYC).", "PBEsol+U single point with band energies, 2 runs (52 atoms, 54 k-points, spin-polarised): 78 s (bands at 38 k-points) and 95 s (bands at 54 k-points) on 16 vCPUs (AMD EPYC).", "PBEsol+U DFPT permittivity and Born charges with their ground state (52 atoms, 36 k-points, 4×4×4 k-mesh for the field's response in a reduced basis, spin-polarised): 10 min on 16 vCPUs (AMD EPYC).", "phono3py and FourPhonon, phonon Boltzmann transport with three-phonon scattering and randomly sampled four-phonon processes, after a fit of force constants to given forces (52 atoms, 125 three-phonon q-points): 8.1 min on 16 vCPUs (AMD EPYC).", "Together these used 16 vCPU-hours."]}}